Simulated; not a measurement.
{"formula": "La3Ag5Al6", "space_group": "Pmmn", "property": "relaxed structure and formation energy", "method": {"name": "r²SCAN", "program": "dft", "known_error": "On alloys and other crystals with few anions or none in our tests, it missed measured formation enthalpies by 0.05 eV per atom and volumes by 1.5% on average. Its competing phases and elements may have used any of our builds. Put on one zero, their energies agreed within 0.13 meV per atom in nine of ten, but about one magnetic run in fifty ended in another state."}, "notes": ["The hull is built from a list of measured and predicted phases of these elements, in the same method. Most of those were relaxed by a learned potential and then loosely by DFT, which in a few left the potential's cell as it was.", "In our tests the cohesive energies of 22 transition metals missed by 0.4 eV per atom on average, and a compound carries its elements' errors in proportion.", "The states at the Fermi level are averaged over about 0.1 eV.", "A label such as La1 counts that element's sites, in the structure's order.", "The formation energy is relative to double hcp La, fcc Ag and fcc Al.", "Our list of phases has no other structure of this formula, so none was compared."], "structure": {"origin_choice": 2, "cell": {"a": 4.624, "b": 13.815, "c": 9.294}, "sites": [["La", "2a", 0.25, 0.25, 0.239], ["La", "4e", 0.25, 0.5425, 0.2499], ["Ag", "2a", 0.25, 0.25, 0.735], ["Ag", "4e", 0.25, 0.1126, 0.9665], ["Ag", "4e", 0.25, 0.597, 0.6099], ["Al", "2b", 0.25, 0.75, 0.072], ["Al", "2b", 0.25, 0.75, 0.434], ["Al", "4e", 0.25, 0.1085, 0.5316], ["Al", "4e", 0.25, 0.5951, 0.8949]], "relaxed_in": "r²SCAN", "before_relaxation": {"source": "a calculated one from the Alexandria database", "space_group": "Pmmn", "origin_choice": 2, "cell": {"a": 4.651, "b": 13.786, "c": 9.372}, "sites": [["La", "2a", 0.25, 0.25, 0.2405], ["La", "4e", 0.25, 0.5439, 0.2509], ["Ag", "2a", 0.25, 0.25, 0.7341], ["Ag", "4e", 0.25, 0.1111, 0.9679], ["Ag", "4e", 0.25, 0.5962, 0.6106], ["Al", "2b", 0.25, 0.75, 0.0708], ["Al", "2b", 0.25, 0.75, 0.4349], ["Al", "4e", 0.25, 0.1075, 0.53], ["Al", "4e", 0.25, 0.594, 0.8938]]}}, "values": {"formation_energy_eV_per_atom": -0.352, "energy_above_hull_meV_per_atom": 66, "cohesive_energy_eV_per_atom": 3.76, "band_gap_eV": 0.0, "states_at_fermi_level_per_eV_per_atom": 0.5, "unenhanced_sommerfeld_coefficient_mJ_per_K2_per_mol_of_atoms": 1.18, "density_g_per_cm3": 6.25, "volume_Å3_per_atom": 21.21, "magnetic_order": "none", "dimensions_of_bonding": 3, "is_polar": false, "nearest_neighbours_Å": {"Ag–Al": 2.65, "Al–Al": 2.7, "La–Ag": 3.16, "La–Al": 3.21}, "neighbours": {"La1": "6 Ag (2 at 3.16 and 4 at 3.43 Å) and 8 Al (2 at 3.35, 4 at 3.39 and 2 at 3.70 Å)", "La2": "8 Al at 3.21 to 3.38 Å and 8 Ag at 3.21 to 3.69 Å", "Ag1": "6 Al (2 at 2.72, 2 at 2.80 and 2 at 2.93 Å), 2 Ag at 2.87 Å and 4 La at 3.69 Å", "Ag2": "5 Al (2 at 2.66, 1 at 2.94 and 2 at 3.01 Å), 1 Ag at 2.87 Å and 4 La (1 at 3.16, 2 at 3.21 and 1 at 3.39 Å)", "Ag3": "5 Al at 2.65 to 2.93 Å and 5 La (2 at 3.28 and 3 at 3.43 Å)", "Al1": "2 Al at 2.70 Å, 6 Ag (2 at 2.93 and 4 at 3.01 Å) and 4 La (2 at 3.31 and 2 at 3.70 Å) [1 more Al at 3.36 Å]", "Al2": "4 Ag (2 at 2.67 and 2 at 2.80 Å), 4 Al at 3.04 Å and 2 La at 3.34 Å", "Al3": "4 Ag (2 at 2.66, 1 at 2.72 and 1 at 2.93 Å), 2 Al at 3.04 Å and 4 La (2 at 3.21 and 2 at 3.35 Å)", "Al4": "4 Ag (1 at 2.65, 2 at 2.66 and 1 at 2.94 Å), 1 Al at 2.70 Å and 5 La (2 at 3.28, 1 at 3.38 and 2 at 3.39 Å)"}, "lowest_mixture_of_other_formulas": [{"formula": "La2Ag5Al5", "space_group": "Pmmm", "share_of_atoms": 0.571, "formation_energy_eV_per_atom": -0.394, "structure_is_from": "Alexandria"}, {"formula": "LaAgAl", "space_group": "Imm2", "share_of_atoms": 0.25, "formation_energy_eV_per_atom": -0.439, "structure_is_by_analogy": true}, {"formula": "LaAgAl3", "space_group": "Cmcm", "share_of_atoms": 0.179, "formation_energy_eV_per_atom": -0.469, "structure_is_from": "Alexandria"}], "energy_above_that_mixture_meV_per_atom": 66}, "notes_on_the_results": {"notes": ["DFT reaches this structure both by itself and after a learned potential has taken the relaxation's first steps. No distortion of lower symmetry was looked for, except any that an order of spins or orbitals brings, so the crystal may be unstable against one.", "No lower state came from starting with parallel or opposed spins."]}, "run_times": {"relaxation_and_ground_state": ["The learned potential PET-MAD, first guess at the structure, which DFT may not use (28 atoms): 15 s on 4 vCPUs (Intel Xeon).", "r²SCAN single point, 2 runs (28 atoms, 16 k-points, spin-polarised): 67 to 82 s each on 4 vCPUs (Intel Xeon).", "r²SCAN single point, 13 runs: from 8 s (28 atoms, 60 k-points, light settings) to 72 s (56 atoms, 36 k-points, spin-polarised, light settings) on 16 vCPUs (Intel Xeon), summing to 7.3 min.", "r²SCAN relaxation, 2 runs (28 atoms): 20 s (30 k-points, 4 steps) and 39 s (72 k-points, 9 steps) on 16 vCPUs (Intel Xeon).", "r²SCAN single point with band energies (28 atoms, 72 k-points, bands at 88 k-points): 70 s on 16 vCPUs (Intel Xeon).", "Together these used 2.7 vCPU-hours."]}}